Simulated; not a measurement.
{"material": "Ca₅Ag₃ on Si(110)", "family": "metallic compounds on silicon and germanium", "design": {"semiconductor": "Si", "face": "(110)", "contact": "Ca5Ag3"}, "name": "Ca₅Ag₃ on Si(110)", "semiconductor": "Si", "semiconductor_face": "(110)", "contact": "Ca5Ag3", "contact_structure": "relaxed from COD 1509954", "contact_space_group": "I4/mcm", "spin": "none, so any magnetic order is left out", "terminating_element": null, "segregated_element": null, "method": "Periodic cells of alternating semiconductor and contact, each with two interfaces and its own orientation of the contact, which takes the strain. The learned potential PET-MAD chose each cell's endings and arrangement. Our DFT code then relaxed all but the semiconductor's middle in r²SCAN (PAW, 480 eV). A barrier joins r²SCAN's Fermi level to the bulk's HSE06 band edges through the electrostatic potential in that middle, with spin–orbit coupling in the valence edge. It and the interface energy are means of the cell's two interfaces. The interface energy is against the bulk semiconductor and the strained contact, whose strain energy is the learned potential's, at the chemical potentials given, which are in the middle of any range that is left free, and against the pure element for any added atoms. That with no reservoir has each cell at the potentials that favour it least, of those that the two crystals allow. A relaxation has settled once its forces are under 0.12 eV/Å and the next step promises under 0.03 eV, or once they are under 0.35 eV/Å and two steps have gained under 0.03 eV.", "check_against_measurements": {"summary": "This method failed its comparison with measurements on such contacts. Against published barriers of 12 compound contacts on Si and Ge, half of them sputtered nitrides and most with one reading, it was 0.30 eV off (root mean square). The difference between two contacts was 0.36 eV off, which is worse than the 0.26 eV of predicting none, and had the right sign in only 7 of 18 pairs that differ by 0.2 eV or more. Three of the nitrides, including the worst miss, had an amorphous layer at the interface, which the calculation lacks, but it fails without them too. SiGe and interface energies are unchecked. So these values are this method's, and aren't known to be a real contact's.", "properties": {}}, "notes": ["with one cell, the barrier is that of the arrangement found, and another search could give a different one", "every interface is clean and at 0 K; the search lets the outer 3 to 4 Å of each crystal mix, which for a reactive metal can take up most or all of the contact, as that may be only 11 Å thick", "the search is short and can miss the lowest arrangement, and the barriers have no image lowering or band bending", "the k-mesh is shifted to leave out the zone's centre, so states at a band's very edge aren't sampled; a negative barrier means that the Fermi level lies in the band, and its size is rough", "VASP supplied the band edges' small steps from the k-mesh to the true extrema, and the spin–orbit shift"], "electron_barrier_eV": 0.61, "hole_barrier_eV": 0.51, "hse06_band_gap_eV": 1.12, "interface_energy_J_per_m2": 0.19, "interface_energy_with_no_reservoir_J_per_m2": 0.25, "values_are": "means over the cells", "cells_without_a_result": 0, "barrier_standard_error_eV": 0.14, "barrier_standard_error_is": "from the 0.14 eV by which such a contact's cells usually scatter", "chemical_potentials_against_the_elements_eV": {"Si": 0.0, "Ca": -0.21, "Ag": -0.34}, "cells": [{"contact_face": "(110)", "contact_strains_percent": [2.9, -3.3], "area_angstrom2": 83.7, "formula": "Ag14Ca26Si104", "electron_barrier_eV": 0.61, "hole_barrier_eV": 0.51, "interface_energy_J_per_m2": 0.19, "k_mesh": [4, 4, 1], "largest_force_eV_per_angstrom": 0.029, "relaxation_settled": true, "thickest_mixed_layer_angstrom": 0.0, "contact_atoms": 40, "contact_atoms_over_3.6_angstrom_from_the_semiconductors": 24, "structure_from_the_learned_potential": {"lattice_angstrom": [[7.693, 5.44, 0.0], [-7.693, 5.44, 0.0], [-3.876, -0.015, 38.641]], "species": ["Ag", "Ca", "Ca", "Ca", "Ag", "Ag", "Ca", "Ca", "Ca", "Si", "Si", "Si", "Si", "Si", "Si", "Si", "Si", "Si", "Si", "Si", "Si", "Si", "Si", "Si", "Si", "Si", "Si", "Si", "Si", "Si", "Si", "Si", "Si", "Si", "Si", "Si", "Si", "Si", "Si", "Si", "Si", "Si", "Si", "Si", "Si", "Si", "Si", "Si", "Si", "Si", "Si", "Si", "Si", "Si", "Si", "Si", "Si", "Si", "Si", "Si", "Si", "Si", "Si", "Si", "Si", "Si", "Si", "Si", "Si", "Si", "Si", "Si", "Si", "Si", "Si", "Si", "Si", "Si", "Si", "Si", "Si", "Si", "Si", "Si", "Si", "Si", "Si", "Si", "Si", "Si", "Si", "Si", "Si", "Si", "Si", "Si", "Si", "Si", "Si", "Si", "Si", "Si", "Si", "Si", "Si", "Si", "Si", "Si", "Si", "Si", "Si", "Si", "Si", "Ca", "Ca", "Ca", "Ag", "Ag", "Ca", "Ca", "Ca", "Ag", "Ca", "Ca", "Ca", "Ag", "Ag", "Ca", "Ag", "Ca", "Ca", "Ag", "Ca", "Ca", "Ag", "Ca", "Ca", "Ag", "Ca", "Ca", "Ca", "Ag", "Ag", "Ca"], "cartesian_positions_angstrom": [[0.008, 5.394, -15.362], [-5.466, 5.38, -13.941], [5.49, 5.379, -13.938], [0.009, 8.09, -13.949], [3.927, 8.142, -13.893], [-3.907, 8.141, -13.89], [0.009, 2.663, -13.86], [-1.974, 5.523, -12.895], [1.993, 5.522, -12.895], [0.015, 9.79, -11.67], [2.04, 2.558, -11.647], [-2.016, 2.557, -11.647], [-1.81, 8.208, -11.595], [1.835, 8.206, -11.592], [-3.924, 4.05, -11.518], [3.95, 4.051, -11.517], [0.013, 3.908, -11.375], [-1.882, 6.821, -9.652], [1.903, 6.82, -9.649], [-5.73, 6.803, -9.631], [5.75, 6.803, -9.63], [-3.812, 5.444, -9.63], [0.01, 0.048, -9.631], [3.831, 5.444, -9.629], [0.01, 5.412, -9.582], [0.007, 9.529, -7.723], [1.934, 2.719, -7.7], [-1.92, 2.719, -7.699], [-1.921, 8.172, -7.712], [1.933, 8.172, -7.71], [-3.825, 4.092, -7.698], [3.84, 4.092, -7.697], [0.008, 4.072, -7.654], [1.931, 6.808, -5.778], [-1.924, 6.808, -5.779], [-1.917, 1.36, -5.773], [1.925, 1.36, -5.773], [-3.845, 5.443, -5.769], [0.004, -0.005, -5.78], [0.003, 5.452, -5.756], [3.851, 5.444, -5.768], [-3.846, 4.08, -3.846], [0.0, 9.519, -3.846], [0.0, 4.08, -3.846], [3.846, 4.08, -3.846], [-1.923, 8.159, -3.846], [1.923, 2.72, -3.846], [1.923, 8.159, -3.846], [-1.923, 2.72, -3.846], [-1.923, 6.8, -1.923], [1.923, 1.36, -1.923], [1.923, 6.8, -1.923], [-1.923, 1.36, -1.923], [-7.693, 5.44, -1.923], [3.846, 5.44, -1.923], [-3.846, 5.44, -1.923], [0.0, 5.44, -1.923], [0.0, 9.519, 0.0], [3.846, 4.08, 0.0], [-3.846, 4.08, 0.0], [0.0, 4.08, 0.0], [1.923, 2.72, 0.0], [-1.923, 2.72, 0.0], [-1.923, 8.159, 0.0], [1.923, 8.159, 0.0], [1.923, 1.36, 1.923], [-1.923, 1.36, 1.923], [-1.923, 6.8, 1.923], [1.923, 6.8, 1.923], [3.846, 5.44, 1.923], [0.0, 5.44, 1.923], [-7.693, 5.44, 1.923], [-3.846, 5.44, 1.923], [3.846, 4.08, 3.846], [0.0, 4.08, 3.846], [0.0, 9.519, 3.846], [-3.846, 4.08, 3.846], [-1.923, 2.72, 3.846], [1.923, 8.159, 3.846], [1.923, 2.72, 3.846], [-1.923, 8.159, 3.846], [-1.923, 1.363, 5.778], [1.915, 6.803, 5.778], [1.922, 1.354, 5.772], [-1.929, 6.794, 5.772], [-0.006, 5.438, 5.772], [-3.851, 5.429, 5.784], [3.842, 5.448, 5.759], [-0.003, -0.001, 5.771], [3.84, 4.061, 7.654], [-0.022, 9.519, 7.696], [0.008, 4.08, 7.699], [-1.927, 2.722, 7.712], [1.912, 8.161, 7.712], [1.913, 2.708, 7.701], [-1.927, 8.147, 7.702], [-3.854, 4.077, 7.724], [3.836, 5.393, 9.587], [7.656, 5.428, 9.629], [-3.857, 5.47, 9.634], [0.016, 5.43, 9.634], [-5.81, 6.784, 9.629], [-1.905, 6.785, 9.63], [5.726, 6.803, 9.649], [1.946, 6.805, 9.651], [3.83, 3.881, 11.375], [0.076, 9.469, 11.513], [-0.106, 4.028, 11.515], [-2.038, 2.746, 11.591], [2.011, 8.19, 11.593], [1.804, 2.535, 11.644], [-1.832, 7.979, 11.646], [-3.859, 4.33, 11.67], [5.808, 5.499, 12.887], [1.847, 5.502, 12.889], [-3.862, 8.075, 13.86], [0.051, 2.675, 13.876], [-0.096, 8.115, 13.877], [3.83, 8.065, 13.947], [-6.084, 5.351, 13.94], [-1.642, 5.352, 13.948], [3.829, 5.371, 15.359], [-1.575, 1.775, 16.593], [-1.609, 8.911, 16.593], [1.543, 7.216, 16.597], [-3.864, 6.677, 16.468], [-3.862, 3.993, 16.539], [1.574, 3.473, 16.593], [3.83, 5.337, 18.07], [-1.581, 5.336, 18.314], [-6.148, 5.338, 18.313], [-0.021, 8.063, 19.318], [-3.864, 8.049, 19.304], [3.832, 8.047, 19.331], [-0.021, 2.622, 19.318], [6.11, 5.337, 20.323], [1.547, 5.339, 20.327], [-3.863, 5.337, 20.566], [-1.579, 7.22, 22.04], [-1.612, 3.475, 22.04], [1.541, 1.78, 22.039], [3.829, 6.682, 22.174], [3.826, 3.996, 22.098], [1.574, 8.915, 22.037]]}, "structure_relaxed_in_r2scan": {"lattice_angstrom": [[7.693, 5.44, 0.0], [-7.693, 5.44, 0.0], [-3.875, 0.006, 38.713]], "species": ["Ag", "Ca", "Ca", "Ca", "Ag", "Ag", "Ca", "Ca", "Ca", "Si", "Si", "Si", "Si", "Si", "Si", "Si", "Si", "Si", "Si", "Si", "Si", "Si", "Si", "Si", "Si", "Si", "Si", "Si", "Si", "Si", "Si", "Si", "Si", "Si", "Si", "Si", "Si", "Si", "Si", "Si", "Si", "Si", "Si", "Si", "Si", "Si", "Si", "Si", "Si", "Si", "Si", "Si", "Si", "Si", "Si", "Si", "Si", "Si", "Si", "Si", "Si", "Si", "Si", "Si", "Si", "Si", "Si", "Si", "Si", "Si", "Si", "Si", "Si", "Si", "Si", "Si", "Si", "Si", "Si", "Si", "Si", "Si", "Si", "Si", "Si", "Si", "Si", "Si", "Si", "Si", "Si", "Si", "Si", "Si", "Si", "Si", "Si", "Si", "Si", "Si", "Si", "Si", "Si", "Si", "Si", "Si", "Si", "Si", "Si", "Si", "Si", "Si", "Si", "Ca", "Ca", "Ca", "Ag", "Ag", "Ca", "Ca", "Ca", "Ag", "Ca", "Ca", "Ca", "Ag", "Ag", "Ca", "Ag", "Ca", "Ca", "Ag", "Ca", "Ca", "Ag", "Ca", "Ca", "Ag", "Ca", "Ca", "Ca", "Ag", "Ag", "Ca"], "cartesian_positions_angstrom": [[0.009, 5.373, -15.396], [-5.477, 5.372, -13.87], [5.493, 5.373, -13.87], [0.007, 8.053, -13.952], [3.906, 8.122, -13.897], [-3.884, 8.12, -13.895], [0.007, 2.67, -13.871], [-1.974, 5.516, -12.88], [1.989, 5.516, -12.879], [0.008, 9.778, -11.65], [2.013, 2.57, -11.641], [-1.998, 2.57, -11.64], [-1.815, 8.209, -11.597], [1.83, 8.208, -11.597], [-3.922, 4.031, -11.508], [3.937, 4.031, -11.508], [0.008, 3.93, -11.381], [-1.887, 6.816, -9.652], [1.9, 6.816, -9.652], [-5.739, 6.806, -9.625], [5.751, 6.806, -9.625], [-3.822, 5.448, -9.622], [0.006, 0.05, -9.621], [3.834, 5.447, -9.621], [0.006, 5.411, -9.573], [0.005, 9.529, -7.72], [1.933, 2.72, -7.696], [-1.924, 2.72, -7.696], [-1.921, 8.172, -7.714], [1.93, 8.172, -7.714], [-3.828, 4.09, -7.694], [3.838, 4.09, -7.694], [0.005, 4.069, -7.653], [1.93, 6.807, -5.78], [-1.924, 6.807, -5.78], [-1.92, 1.358, -5.772], [1.925, 1.358, -5.772], [-3.845, 5.442, -5.768], [0.003, -0.004, -5.779], [0.003, 5.45, -5.757], [3.85, 5.442, -5.768], [-3.846, 4.08, -3.846], [0.0, 9.519, -3.846], [0.0, 4.08, -3.846], [3.846, 4.08, -3.846], [-1.923, 8.159, -3.846], [1.923, 2.72, -3.846], [1.923, 8.159, -3.846], [-1.923, 2.72, -3.846], [-1.923, 6.8, -1.923], [1.923, 1.36, -1.923], [1.923, 6.8, -1.923], [-1.923, 1.36, -1.923], [-7.693, 5.44, -1.923], [3.846, 5.44, -1.923], [-3.846, 5.44, -1.923], [0.0, 5.44, -1.923], [0.0, 9.519, 0.0], [3.846, 4.08, 0.0], [-3.846, 4.08, 0.0], [0.0, 4.08, 0.0], [1.923, 2.72, 0.0], [-1.923, 2.72, 0.0], [-1.923, 8.159, 0.0], [1.923, 8.159, 0.0], [1.923, 1.36, 1.923], [-1.923, 1.36, 1.923], [-1.923, 6.8, 1.923], [1.923, 6.8, 1.923], [3.846, 5.44, 1.923], [0.0, 5.44, 1.923], [-7.693, 5.44, 1.923], [-3.846, 5.44, 1.923], [3.846, 4.08, 3.846], [0.0, 4.08, 3.846], [0.0, 9.519, 3.846], [-3.846, 4.08, 3.846], [-1.923, 2.72, 3.846], [1.923, 8.159, 3.846], [1.923, 2.72, 3.846], [-1.923, 8.159, 3.846], [-1.923, 1.365, 5.779], [1.917, 6.804, 5.778], [1.92, 1.356, 5.771], [-1.927, 6.795, 5.77], [-0.004, 5.44, 5.768], [-3.85, 5.434, 5.778], [3.843, 5.448, 5.757], [-0.002, 0.0, 5.768], [3.841, 4.063, 7.65], [-0.019, 9.523, 7.691], [0.008, 4.084, 7.691], [-1.927, 2.726, 7.712], [1.915, 8.165, 7.712], [1.913, 2.714, 7.695], [-1.924, 8.154, 7.694], [-3.852, 4.084, 7.716], [3.839, 5.402, 9.57], [7.666, 5.439, 9.617], [-3.854, 5.48, 9.618], [0.011, 5.44, 9.618], [-5.802, 6.797, 9.621], [-1.906, 6.797, 9.62], [5.732, 6.808, 9.648], [1.946, 6.808, 9.648], [3.836, 3.918, 11.374], [0.073, 9.461, 11.501], [-0.093, 4.021, 11.501], [-2.033, 2.76, 11.591], [2.014, 8.201, 11.591], [1.829, 2.56, 11.635], [-1.85, 8.0, 11.634], [-3.855, 4.33, 11.646], [5.816, 5.505, 12.868], [1.854, 5.507, 12.866], [-3.858, 8.092, 13.858], [0.029, 2.663, 13.878], [-0.069, 8.107, 13.88], [3.835, 8.038, 13.939], [-6.068, 5.358, 13.862], [-1.649, 5.357, 13.866], [3.831, 5.36, 15.374], [-1.575, 1.774, 16.575], [-1.605, 8.898, 16.583], [1.544, 7.216, 16.574], [-3.865, 6.668, 16.472], [-3.861, 4.004, 16.526], [1.571, 3.46, 16.579], [3.829, 5.321, 18.103], [-1.577, 5.33, 18.338], [-6.15, 5.33, 18.336], [-0.019, 8.055, 19.34], [-3.865, 8.045, 19.341], [3.831, 8.045, 19.341], [-0.019, 2.615, 19.34], [6.114, 5.333, 20.347], [1.544, 5.334, 20.348], [-3.864, 5.323, 20.583], [-1.579, 7.224, 22.114], [-1.61, 3.466, 22.105], [1.541, 1.784, 22.112], [3.829, 6.674, 22.222], [3.826, 4.008, 22.156], [1.574, 8.906, 22.102]]}}], "notes_on_the_results": {"notes": ["the search could add or remove atoms at the chemical potentials given, as if from a reservoir, and the interface energy includes what that gained; had the two crystals been their only source, with pure elements left over, the same cells would give 0.25 J/m², or less if those elements reacted in turn"]}, "run_times": ["structure search with the learned potential PET-MAD (144 atoms): 645 s on 16 vCPUs (AMD EPYC).", "r²SCAN relaxation in our DFT code (144 atoms): 107 s on 16 vCPUs (Intel Xeon).", "r²SCAN single point in our DFT code (144 atoms): 447 s on 16 vCPUs (AMD EPYC)."]}